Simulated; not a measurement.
{"case": "Zn in place of Al or Ga at the interface of Al₀.₂₅Ga₀.₇₅N on GaN(0001)", "method": "The results below are calculated by density functional theory, and not measured. Each follows the name of its functional. The learned potential PET-MAD relaxed 101 starting structures. From its lowest and displacements of the best, r²SCAN in our DFT code (PAW, 500 eV, Gaussian smearing of 0.1 eV) relaxed 22 to 0.02 eV/Å on a shifted 4×4 k-mesh, and gave the listed sites' values on 10×10. The cell keeps the clean superlattice's size. HSE06, also in our DFT code, ran on the whole cell at r²SCAN's structures. Its value is its difference from r²SCAN on 4×4, added to r²SCAN's. Taking that on 3×3 instead moves the energies and shifts that are given by up to 0.01 eV. For 4 of HSE06's sites our DFT code warned that a state with a gap or unpaired electrons might lie lower, which wasn't pursued. Band edges are the bulk crystal's in the same functional, placed in the cell by the potential at its atoms. A site has spin only where a moment is given, but HSE06 also allows it on the others that have no wide gap. Nothing has spin–orbit coupling.", "check_against_measurements": "Eight partition energies, of B, P and As between Si or Ge and SiGe and of Be and Zn at junctions on GaAs and InP, were compared with values worked out from measured concentrations, after scaling to the measured alloy where that differed. r²SCAN had the preferred side right in all eight and missed them by 0.05 eV (root mean square), and HSE06 by 0.07 eV, against 0.12 eV for guessing no preference. Arsenic was tested only against Ge, and the values on Si are means over two ordered alloys, of which that with 25% Ge gave P no preference. No measurement tested the segregation energies to the interface itself, the shifts, the offsets, any interstitial, any other dopant or host, or any other sort of junction.", "numerical_checks": "In 13 cases at such junctions, r²SCAN single points in VASP came within 0.02 eV of our DFT code's for one segregation energy each and any shift, and a finer k-mesh moved those by up to 0.02 eV. A longer search found no lower site for that energy. In eight more, with Li, Na, Cu, Br, Tl, Pb, Sc and Cd, r²SCAN in VASP came within 0.03 eV.", "limits": "This is one ordered interface at 0 K, with one dopant atom in each cell. It has no steps, dislocations, vacancies, clusters or second phases, which can dominate a real sample, and nothing tests whether so much of the dopant would dissolve.", "interface": "Calculated figures here are r²SCAN's, unless another method is named. The cell is a coherent (0001) superlattice of 23 Å of GaN and 23 Å of Al₀.₂₅Ga₀.₇₅N, in the wurtzite structure, at r²SCAN's lattice constant of GaN (a = 3.183 Å). The Al₀.₂₅Ga₀.₇₅N is stretched by 0.7% in the plane. The Al₀.₂₅Ga₀.₇₅N is an ordered stand-in for the random alloy, in which every N has one Al and three Ga neighbours. The two interfaces have opposite polarisation charges, and the doped one, in the cell's middle, has the Al₀.₂₅Ga₀.₇₅N on the Ga-polar face. In the clean cell no carriers screen those charges, so an electron's energy changes by −0.09 eV/nm upwards through the GaN and by +0.09 through the Al₀.₂₅Ga₀.₇₅N. These fields depend on the layers' thicknesses, and a dopant's carriers can screen them. The atoms and the period were relaxed in r²SCAN from the ideal lattice's sites. No intermixed or stepped interface was tried, and there are no dislocations.", "definitions": "The segregation energy is that of the cell with Zn on the lowest site found at the interface, less that with it on the lowest found in one side's interior, both in place of Al or Ga. It is negative where the dopant prefers the interface, which reaches from about 3.8 Å under the boundary to 2.6 Å over it. The boundary is the height at which GaN, below, meets Al₀.₂₅Ga₀.₇₅N. The energies in sites count from that lowest site at the interface. Every cell is neutral and has one dopant, so in an interior too the dopants form a sheet. Its carriers can pass to the other side, 1 to 2 nm away, so that reference isn't a bulk crystal's at a set Fermi level. The shift is the rise that the dopant gives to the bands of Al₀.₂₅Ga₀.₇₅N against those of GaN, from the electrostatic potential at each side's deep atoms, followed along its slope to the boundary. Only one of the cell's two interfaces is doped. An offset is the edge of Al₀.₂₅Ga₀.₇₅N less that of GaN. Sites that replace different atoms are compared at the chemical potentials that the crystals GaN and AlGa₃N₄ set. It wasn't tried in place of N or as an interstitial, where it may lie lower.", "warnings": ["There is no value at a lower density, so how far the results are from a lone dopant's is untested.", "Some of these results are doubtful; see the notes after them."], "dopant_density_in_1e14_per_cm2": 2.85, "segregation_energy_eV": {"from the interior of GaN": {"r2SCAN": 0.0, "HSE06": 0.0}, "from the interior of Al₀.₂₅Ga₀.₇₅N": {"r2SCAN": -0.07, "HSE06": -0.05}}, "band_offset_shift_eV": {"r2SCAN": null, "HSE06": null}, "lowest_site_at_the_interface": {"relaxed_in": "r2SCAN", "place": "the third atomic layer of GaN", "sort": "in place of Ga", "height_over_the_boundary_A": -3.5, "neighbours": "4 N at 1.99 to 2.01 Å", "replaces_atom": 61}, "partition_energy_eV": {"inside Al₀.₂₅Ga₀.₇₅N less inside GaN": {"r2SCAN": 0.07, "HSE06": 0.05}}, "band_offsets_eV": {"r2SCAN": {"clean": {"valence": -0.21, "conduction": 0.32}}, "HSE06": {"clean": {"valence": -0.21, "conduction": 0.3}}}, "sites": [{"relaxed_in": "r2SCAN", "place": "the interior of GaN", "sort": "in place of Ga", "height_over_the_boundary_A": -11.3, "neighbours": "4 N at 1.99 to 2.01 Å", "replaces_atom": 37, "counts_as_the_interface": false, "energy_eV": {"r2SCAN": 0.0, "HSE06": 0.0}}, {"relaxed_in": "r2SCAN", "place": "the fifth atomic layer of GaN", "sort": "in place of Ga", "height_over_the_boundary_A": -6.1, "neighbours": "4 N at 1.99 to 2.01 Å", "replaces_atom": 53, "counts_as_the_interface": false, "energy_eV": {"r2SCAN": 0.0}}, {"relaxed_in": "r2SCAN", "place": "the third atomic layer of GaN", "sort": "in place of Ga", "height_over_the_boundary_A": -3.5, "neighbours": "4 N at 1.99 to 2.01 Å", "replaces_atom": 61, "counts_as_the_interface": true, "energy_eV": {"r2SCAN": 0.0, "HSE06": 0.0}, "band_offset_shift_eV": {"r2SCAN": null, "HSE06": null}}, {"relaxed_in": "r2SCAN", "place": "the first atomic layer of GaN", "sort": "in place of Ga", "height_over_the_boundary_A": -1.0, "neighbours": "4 N at 1.98 to 2.01 Å", "replaces_atom": 71, "moment_muB": {"r2SCAN": 0.3}, "counts_as_the_interface": true, "energy_eV": {"r2SCAN": 0.03}, "band_offset_shift_eV": {"r2SCAN": null}}, {"relaxed_in": "r2SCAN", "place": "the first atomic layer of GaN", "sort": "in place of Ga", "height_over_the_boundary_A": -0.9, "neighbours": "4 N at 1.99 to 2.01 Å", "replaces_atom": 69, "moment_muB": {"r2SCAN": 0.4}, "counts_as_the_interface": true, "energy_eV": {"r2SCAN": 0.01, "HSE06": 0.0}, "band_offset_shift_eV": {"r2SCAN": null, "HSE06": null}}, {"relaxed_in": "r2SCAN", "place": "the second atomic layer of Al₀.₂₅Ga₀.₇₅N", "sort": "in place of Al", "height_over_the_boundary_A": 1.6, "neighbours": "4 N at 1.98 to 2.01 Å", "replaces_atom": 79, "moment_muB": {"r2SCAN": 0.3}, "counts_as_the_interface": true, "energy_eV": {"r2SCAN": 0.03}, "band_offset_shift_eV": {"r2SCAN": null}}, {"relaxed_in": "r2SCAN", "place": "the interior of Al₀.₂₅Ga₀.₇₅N", "sort": "in place of Al", "height_over_the_boundary_A": 11.9, "neighbours": "4 N at 1.97 to 2.01 Å", "replaces_atom": 111, "moment_muB": {"r2SCAN": 0.7}, "counts_as_the_interface": false, "energy_eV": {"r2SCAN": 0.07, "HSE06": 0.05}}, {"relaxed_in": "r2SCAN", "place": "the interior of Al₀.₂₅Ga₀.₇₅N", "sort": "in place of Ga", "height_over_the_boundary_A": 11.9, "neighbours": "4 N at 1.99 to 2.03 Å", "replaces_atom": 109, "moment_muB": {"r2SCAN": 0.8}, "counts_as_the_interface": false, "energy_eV": {"r2SCAN": 0.09}}], "change_in_an_electrons_potential_energy": {"about": "In r²SCAN, with the dopant on that lowest site: the median over the other atoms in slices of 4 Å, against the deep atoms of GaN.", "height_over_the_boundary_A": [-22, -18, -14, -10, -6, -2, 2, 6, 10, 14, 18, 22], "eV": [-0.03, -0.04, -0.03, 0.01, 0.09, 0.15, 0.17, 0.12, 0.08, 0.05, 0.02, -0.01]}, "why_null": ["For r²SCAN's shift, HSE06's shift and a shift in sites: the doped cell has a partly filled band or bent bands, so that the shift depends on where it's read."], "structures": {"about": "Cartesian positions in Å, both relaxed in r²SCAN. The doped one has the lowest site at the interface, and began from PET-MAD's relaxed structure. Atoms count from 1.", "cell": [[6.3656, 0.0, 0.0], [-3.1828, 5.5127, 0.0], [0.0, 0.0, 46.383]], "boundary_z": 23.05, "clean": ["N -0.001 1.840 0.713", "N -1.591 4.593 0.712", "N 3.182 1.838 0.668", "N 1.589 4.593 0.713", "Ga 1.595 0.922 1.338", "Ga 4.768 0.922 1.338", "Ga -0.001 3.675 1.350", "Ga 3.181 3.670 1.338", "N 1.592 0.920 3.293", "N 4.771 0.920 3.293", "N -0.001 3.675 3.301", "N 3.181 3.673 3.293", "Ga -0.001 1.837 3.931", "Ga -1.594 4.595 3.931", "Ga 3.181 1.838 3.934", "Ga 1.591 4.595 3.931", "N -0.001 1.837 5.886", "N -1.593 4.594 5.886", "N 3.181 1.838 5.888", "N 1.591 4.594 5.886", "Ga 1.590 0.919 6.523", "Ga 4.773 0.919 6.524", "Ga -0.001 3.675 6.521", "Ga 3.181 3.676 6.523", "N 1.590 0.919 8.478", "N 4.773 0.919 8.478", "N -0.002 3.675 8.477", "N 3.181 3.675 8.478", "Ga -0.001 1.838 9.114", "Ga -1.593 4.594 9.114", "Ga 3.181 1.838 9.114", "Ga 1.590 4.594 9.114", "N -0.001 1.838 11.069", "N -1.593 4.594 11.069", "N 3.182 1.838 11.069", "N 1.590 4.594 11.069", "Ga 1.590 0.919 11.705", "Ga 4.773 0.919 11.706", "Ga -0.002 3.675 11.706", "Ga 3.181 3.675 11.705", "N 1.590 0.919 13.660", "N 4.773 0.919 13.660", "N -0.001 3.676 13.660", "N 3.181 3.676 13.660", "Ga -0.001 1.838 14.297", "Ga -1.593 4.594 14.297", "Ga 3.182 1.838 14.297", "Ga 1.590 4.594 14.297", "N -0.001 1.838 16.252", "N -1.592 4.594 16.251", "N 3.181 1.838 16.251", "N 1.590 4.594 16.252", "Ga 1.590 0.919 16.888", "Ga 4.773 0.919 16.888", "Ga -0.001 3.676 16.890", "Ga 3.181 3.676 16.888", "N 1.590 0.919 18.842", "N 4.773 0.919 18.842", "N -0.001 3.676 18.845", "N 3.181 3.676 18.842", "Ga -0.001 1.837 19.480", "Ga -1.594 4.595 19.480", "Ga 3.181 1.838 19.478", "Ga 1.591 4.595 19.480", "N -0.001 1.835 21.436", "N -1.595 4.596 21.436", "N 3.181 1.838 21.430", "N 1.593 4.596 21.436", "Ga 1.592 0.920 22.075", "Ga 4.771 0.920 22.074", "Ga -0.001 3.675 22.064", "Ga 3.182 3.674 22.075", "N 1.621 0.937 24.034", "N 4.742 0.937 24.034", "N -0.001 3.675 24.010", "N 3.182 3.640 24.034", "Ga -0.001 1.838 24.651", "Ga -1.592 4.594 24.651", "Al 3.182 1.838 24.638", "Ga 1.590 4.594 24.651", "N 0.000 1.873 26.607", "N -1.561 4.576 26.607", "N 3.182 1.838 26.532", "N 1.560 4.576 26.607", "Ga 1.597 0.923 27.211", "Ga 4.767 0.923 27.212", "Al 0.000 3.675 27.207", "Ga 3.182 3.668 27.211", "N 1.624 0.938 29.168", "N 4.741 0.938 29.168", "N 0.000 3.675 29.098", "N 3.182 3.637 29.168", "Ga 0.000 1.844 29.773", "Ga -1.586 4.591 29.772", "Al 3.183 1.838 29.773", "Ga 1.586 4.591 29.773", "N 0.000 1.875 31.730", "N -1.559 4.575 31.729", "N 3.183 1.838 31.663", "N 1.559 4.575 31.730", "Ga 1.597 0.922 32.336", "Ga 4.769 0.922 32.336", "Al 0.000 3.675 32.334", "Ga 3.183 3.669 32.336", "N 1.624 0.938 34.292", "N 4.742 0.938 34.292", "N 0.000 3.675 34.224", "N 3.183 3.638 34.292", "Ga 0.000 1.844 34.898", "Ga -1.586 4.591 34.898", "Al 3.183 1.838 34.897", "Ga 1.586 4.591 34.898", "N 0.000 1.876 36.855", "N -1.559 4.575 36.855", "N 3.183 1.838 36.787", "N 1.559 4.575 36.855", "Ga 1.596 0.922 37.460", "Ga 4.769 0.922 37.460", "Al 0.000 3.675 37.459", "Ga 3.182 3.669 37.460", "N 1.623 0.938 39.417", "N 4.742 0.938 39.417", "N 0.000 3.676 39.350", "N 3.182 3.638 39.417", "Ga 0.000 1.844 40.023", "Ga -1.586 4.591 40.023", "Al 3.182 1.838 40.020", "Ga 1.586 4.591 40.023", "N -0.001 1.876 41.980", "N -1.559 4.575 41.980", "N 3.182 1.838 41.909", "N 1.558 4.575 41.980", "Ga 1.597 0.923 42.584", "Ga 4.767 0.923 42.584", "Al -0.001 3.675 42.585", "Ga 3.182 3.668 42.584", "N 1.625 0.939 44.540", "N 4.738 0.939 44.540", "N -0.001 3.675 44.478", "N 3.182 3.635 44.540", "Ga -0.001 1.842 45.144", "Ga -1.589 4.592 45.143", "Al 3.182 1.838 45.152", "Ga 1.587 4.592 45.144"], "doped": ["N -0.002 1.847 0.712", "N -1.591 4.601 0.712", "N 3.181 1.845 0.667", "N 1.588 4.601 0.712", "Ga 1.595 0.930 1.335", "Ga 4.767 0.930 1.335", "Ga -0.002 3.683 1.347", "Ga 3.181 3.677 1.335", "N 1.592 0.928 3.291", "N 4.771 0.928 3.291", "N -0.002 3.683 3.298", "N 3.181 3.681 3.291", "Ga -0.002 1.844 3.927", "Ga -1.594 4.602 3.927", "Ga 3.181 1.845 3.931", "Ga 1.591 4.602 3.927", "N -0.002 1.845 5.881", "N -1.594 4.602 5.881", "N 3.181 1.846 5.884", "N 1.590 4.602 5.881", "Ga 1.589 0.927 6.519", "Ga 4.773 0.927 6.519", "Ga -0.002 3.683 6.517", "Ga 3.181 3.684 6.519", "N 1.590 0.927 8.472", "N 4.773 0.927 8.472", "N -0.002 3.683 8.470", "N 3.181 3.683 8.472", "Ga -0.002 1.846 9.109", "Ga -1.593 4.602 9.108", "Ga 3.181 1.845 9.109", "Ga 1.589 4.602 9.109", "N -0.002 1.846 11.061", "N -1.593 4.602 11.061", "N 3.181 1.845 11.061", "N 1.589 4.602 11.061", "Ga 1.589 0.927 11.700", "Ga 4.773 0.927 11.700", "Ga -0.002 3.683 11.700", "Ga 3.181 3.684 11.697", "N 1.589 0.928 13.652", "N 4.773 0.927 13.652", "N -0.002 3.683 13.651", "N 3.181 3.684 13.647", "Ga -0.001 1.846 14.295", "Ga -1.594 4.602 14.290", "Ga 3.181 1.848 14.290", "Ga 1.591 4.602 14.290", "N -0.002 1.847 16.248", "N -1.596 4.601 16.238", "N 3.181 1.850 16.237", "N 1.592 4.601 16.237", "Ga 1.593 0.925 16.892", "Ga 4.769 0.925 16.892", "Ga -0.002 3.688 16.894", "Ga 3.181 3.684 16.887", "N 1.628 0.905 18.821", "N 4.734 0.905 18.821", "N -0.002 3.728 18.824", "N 3.181 3.684 18.844", "Zn -0.003 1.846 19.522", "Ga -1.593 4.605 19.495", "Ga 3.181 1.844 19.493", "Ga 1.589 4.604 19.495", "N -0.001 1.841 21.511", "N -1.594 4.603 21.447", "N 3.181 1.844 21.442", "N 1.592 4.603 21.447", "Ga 1.586 0.930 22.096", "Ga 4.776 0.930 22.096", "Ga -0.002 3.676 22.084", "Ga 3.181 3.681 22.090", "N 1.625 0.941 24.060", "N 4.737 0.941 24.060", "N -0.002 3.689 24.036", "N 3.181 3.647 24.051", "Ga -0.002 1.846 24.660", "Ga -1.593 4.602 24.672", "Al 3.181 1.845 24.659", "Ga 1.589 4.602 24.671", "N -0.002 1.881 26.622", "N -1.563 4.584 26.628", "N 3.181 1.847 26.553", "N 1.560 4.584 26.628", "Ga 1.595 0.931 27.226", "Ga 4.767 0.931 27.226", "Al -0.002 3.682 27.222", "Ga 3.181 3.676 27.230", "N 1.623 0.946 29.184", "N 4.740 0.946 29.184", "N -0.002 3.683 29.115", "N 3.181 3.645 29.187", "Ga -0.002 1.852 29.786", "Ga -1.587 4.599 29.785", "Al 3.181 1.845 29.786", "Ga 1.584 4.599 29.786", "N -0.002 1.883 31.744", "N -1.560 4.583 31.744", "N 3.181 1.845 31.677", "N 1.557 4.583 31.744", "Ga 1.595 0.930 32.346", "Ga 4.767 0.930 32.346", "Al -0.002 3.683 32.345", "Ga 3.181 3.677 32.346", "N 1.622 0.946 34.304", "N 4.740 0.946 34.304", "N -0.002 3.683 34.236", "N 3.181 3.646 34.303", "Ga -0.002 1.852 34.906", "Ga -1.588 4.599 34.906", "Al 3.181 1.846 34.905", "Ga 1.584 4.599 34.906", "N -0.002 1.883 36.863", "N -1.560 4.583 36.863", "N 3.181 1.846 36.796", "N 1.557 4.583 36.863", "Ga 1.595 0.930 37.466", "Ga 4.767 0.930 37.466", "Al -0.002 3.683 37.465", "Ga 3.181 3.677 37.466", "N 1.622 0.945 39.423", "N 4.740 0.945 39.423", "N -0.002 3.683 39.356", "N 3.181 3.646 39.423", "Ga -0.002 1.852 40.026", "Ga -1.588 4.599 40.026", "Al 3.181 1.846 40.024", "Ga 1.584 4.599 40.026", "N -0.002 1.883 41.984", "N -1.560 4.583 41.984", "N 3.181 1.845 41.913", "N 1.557 4.583 41.984", "Ga 1.596 0.930 42.585", "Ga 4.766 0.930 42.585", "Al -0.002 3.683 42.587", "Ga 3.181 3.676 42.585", "N 1.624 0.947 44.542", "N 4.738 0.947 44.542", "N -0.002 3.683 44.479", "N 3.181 3.643 44.542", "Ga -0.002 1.850 45.143", "Ga -1.589 4.600 45.143", "Al 3.181 1.845 45.152", "Ga 1.586 4.600 45.143"]}, "notes_on_the_results": {"warnings": ["The cell's built-in field acts on any carriers that the dopant frees, so its values depend on the layers' thickness."]}, "run_times": ["r²SCAN relaxation in our DFT code, 31 runs (144 atoms): 77 to 462 s each on 16 vCPUs (AMD EPYC, Intel Xeon).", "search of the dopant's sites with the learned potential PET-MAD (144 atoms): 131 s on 16 vCPUs (Intel Xeon).", "r²SCAN single point in our DFT code, 24 runs (4 to 144 atoms): 7 to 577 s each on 16 vCPUs (AMD EPYC).", "run in our DFT code that needed a larger machine, 6 runs (144 atoms): 393 to 1,096 s each on 60 vCPUs (AMD EPYC, Intel Xeon).", "r²SCAN single point in our DFT code, 8 runs (144 atoms): 526 to 2,136 s each on 60 vCPUs (AMD EPYC, Intel Xeon).", "run in our DFT code that needed a larger machine (144 atoms): 211 s on 16 vCPUs (AMD EPYC).", "HSE06 single point in our DFT code, 5 runs (144 atoms): 93 to 708 s each on 60 vCPUs (AMD EPYC, Intel Xeon).", "HSE06 single point in our DFT code, 3 runs (4 to 144 atoms): 9 to 199 s each on 16 vCPUs (AMD EPYC).", "HSE06 single point in our DFT code, 4 runs (144 atoms): 424 to 1,202 s each on 32 vCPUs (AMD EPYC).", "r²SCAN band edges of a bulk crystal in our DFT code, 4 runs (4 to 16 atoms): 6 to 23 s each on 16 vCPUs (AMD EPYC).", "HSE06 band edges of a bulk crystal in our DFT code, 2 runs (4 to 16 atoms): 10 to 40 s each on 16 vCPUs (AMD EPYC)."]}